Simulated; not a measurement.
{"formula": "K4U5O15(TeO3)2", "space_group": "P-1", "property": "spin–orbit splittings at the band edges", "method": {"name": "r²SCAN with spin–orbit coupling", "program": "dft", "known_error": "In our tests on 11 semiconductors with no atom heavier than tellurium, r²SCAN's split-off energies were typically 5% under the measured ones (in Carrier and Wei, arXiv:cond-mat/0403409), while its gaps are usually too narrow, and its spin splittings have had only one test against measurement (Sakano et al., arXiv:1205.3005)."}, "notes": ["The bands, and so the gap, were made self-consistent with spin–orbit coupling, with no atom moved.", "The crystal has an inversion, which with time reversal keeps every level twofold, so no band's spins are split.", "Coordinates of k are in the reciprocal axes of the conventional cell.", "The remaining notes are on the crystal's structure and ground state.", "Where empty 5f levels set the gap, that in r²SCAN can be far narrower than a hybrid functional's, and we haven't tested it against measurement.", "With spin–orbit coupling a gap in r²SCAN is usually too narrow, so it needn't be nearer the real one than the gap without."], "caution": "The crystal's structure or ground state is in some doubt; see the notes after the results.", "structure": {"cell": {"a": 6.952, "b": 7.137, "c": 11.455, "alpha": 99.78, "beta": 94.39, "gamma": 100.15}, "sites": [["K", "2i", 0.3017, 0.1604, 0.7332], ["K", "2i", 0.4379, 0.7059, 0.9157], ["U", "1a", 0, 0, 0], ["U", "2i", 0.126, 0.5696, 0.1803], ["U", "2i", 0.2241, 0.1242, 0.3153], ["Te", "2i", 0.3189, 0.6821, 0.4846], ["O", "1c", 0, 0.5, 0], ["O", "2i", 0.0089, 0.8707, 0.6235], ["O", "2i", 0.0832, 0.8755, 0.1625], ["O", "2i", 0.1164, 0.4738, 0.7649], ["O", "2i", 0.1319, 0.2468, 0.1514], ["O", "2i", 0.2367, 0.8249, 0.3738], ["O", "2i", 0.2477, 0.0089, 0.9513], ["O", "2i", 0.2926, 0.4715, 0.3571], ["O", "2i", 0.3765, 0.6163, 0.1331], ["O", "2i", 0.4115, 0.2292, 0.5094], ["O", "2i", 0.468, 0.1231, 0.266]], "relaxed_in": "r²SCAN", "starting_structure": "a calculated one from the Materials Project"}, "values": {"r²SCAN_gap_without_the_coupling_eV": 2.08, "r²SCAN_gap_with_the_coupling_eV": 1.71, "valence_top_at": "Γ", "conduction_bottom_at": "near k = (0.5, −0.42, 0.08)", "valence_spin_splitting_meV": 0, "valence_spin_splitting_coefficient_α_eV_Å": 0, "conduction_spin_splitting_meV": 0, "conduction_spin_splitting_coefficient_α_eV_Å": 0}, "ground_state": {"method": "r²SCAN", "program": "dft", "energy_above_hull_meV_per_atom": 0, "magnetic_order": "none"}, "notes_on_the_results": {"notes": ["Without the coupling, the conduction edge at the zone-boundary point k = (0.5, 0, −0.5) has three levels within 45 meV. With it, the second pair of levels there lies 42 meV higher than the first, and the third 85 meV higher. The closest fit to one threefold level has a split-off energy of 55 meV. That doesn't count as a value, since they may be unrelated f levels of U.", "Without the coupling, the valence edge isn't a threefold level that lies clear of the other bands, so it gets no split-off energy.", "The remaining notes are on the crystal's structure and ground state.", "The ground state's band edges weren't searched for again with spin–orbit coupling, so its gap with that may be too wide."]}, "run_times": {"this_property": ["r²SCAN+SOC single point with band energies (32 atoms, 18 k-points, with a search for the band edges over many further k-points): 38 s on 16 vCPUs (AMD EPYC)."]}}